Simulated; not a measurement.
{"formula": "Ca2YMg", "space_group": "P4mm", "property": "relaxed structure and formation energy", "method": {"name": "r²SCAN", "program": "dft", "known_error": "On alloys and other crystals with few anions or none in our tests, it missed measured formation enthalpies by 0.05 eV per atom and volumes by 1.5% on average. Its competing phases and elements may have used any of our builds. Put on one zero, their energies agreed within 0.13 meV per atom in nine of ten, but about one magnetic run in fifty ended in another state."}, "notes": ["A learned potential took the relaxation's first steps, and DFT finished it. No distortion of lower symmetry was looked for, except any that an order of spins or orbitals brings, so the crystal may be unstable against one.", "The hull is built from a list of measured and predicted phases of these elements, in the same method. Most of those were relaxed by a learned potential and then loosely by DFT, which in a few left the potential's cell as it was.", "In our tests the cohesive energies of 22 transition metals missed by 0.4 eV per atom on average, and a compound carries its elements' errors in proportion.", "The states at the Fermi level are averaged over about 0.1 eV.", "A label such as Ca1 counts that element's sites, in the structure's order.", "The formation energy is relative to fcc Ca, hcp Y (ferromagnetic in r²SCAN, unlike the real metal; the moments lower that metal by about 40 meV per Y atom) and hcp Mg.", "Our list of phases has no other structure of this formula, so none was compared.", "r²SCAN can give a metal moments that are too large, or that the real one lacks, and can choose the wrong order."], "caution": "Some of these results are doubtful; see the notes after them.", "structure": {"cell": {"a": 3.837, "c": 9.491}, "sites": [["Ca", "1a", 0, 0, 0], ["Ca", "1b", 0.5, 0.5, 0.3095], ["Y", "1a", 0, 0, 0.5848], ["Mg", "1b", 0.5, 0.5, 0.7812]], "relaxed_in": "r²SCAN", "before_relaxation": {"source": "a calculated one from the Alexandria database", "space_group": "P4mm", "cell": {"a": 3.782, "c": 9.589}, "sites": [["Ca", "1a", 0, 0, 0], ["Ca", "1b", 0.5, 0.5, 0.3049], ["Y", "1a", 0, 0, 0.5827], ["Mg", "1b", 0.5, 0.5, 0.7809]]}}, "values": {"formation_energy_eV_per_atom": -0.002, "energy_above_hull_meV_per_atom": 54, "cohesive_energy_eV_per_atom": 2.5, "band_gap_eV": 0.0, "states_at_fermi_level_per_eV_per_atom": 0.88, "unenhanced_sommerfeld_coefficient_mJ_per_K2_per_mol_of_atoms": 2.08, "density_g_per_cm3": 2.3, "volume_Å3_per_atom": 34.93, "magnetic_order": "antiferromagnetic", "kind_of_order_is_decided_in_this_method": true, "net_moment_μB_per_formula_unit": 0.0, "dimensions_of_bonding": 3, "is_polar": true, "nearest_neighbours_Å": {"Y–Mg": 3.29, "Ca–Mg": 3.42, "Ca–Y": 3.77}, "neighbours": {"Ca1": "4 Mg at 3.42 Å, 8 Ca (4 at 3.84 and 4 at 4.00 Å) and 1 Y at 3.94 Å", "Ca2": "4 Y at 3.77 Å and 8 Ca (4 at 3.84 and 4 at 4.00 Å)", "Y": "4 Mg at 3.29 Å, 5 Ca (4 at 3.77 and 1 at 3.94 Å) and 4 Y at 3.84 Å", "Mg": "4 Y at 3.29 Å and 4 Ca at 3.42 Å"}, "shortest_distances_of_other_pairs_Å": {"Mg–Mg": 3.84}, "lowest_mixture_of_other_formulas": [{"formula": "YMg", "space_group": "Pm-3m", "share_of_atoms": 0.5, "formation_energy_eV_per_atom": -0.112, "structure_is_from": "the Materials Project"}, {"formula": "Ca", "share_of_atoms": 0.5}], "energy_above_that_mixture_meV_per_atom": 54}, "notes_on_the_results": {"notes": ["In its magnetic order, a distortion shifts atoms by up to 0.02 Å, which is averaged out in the structure that is given."]}, "run_times": {"relaxation_and_ground_state": ["The learned potential PET-MAD, first guess at the structure, which DFT may not use (4 atoms): 10 s on 4 vCPUs (AMD EPYC).", "r²SCAN single point, 11 runs: from 7 s (4 atoms, 300 k-points, light settings) to 36 s (8 atoms, 192 k-points, spin-polarised, light settings) on 4 vCPUs (AMD EPYC), summing to 3.3 min.", "r²SCAN single point, 2 runs (16 atoms, 96 k-points, spin-polarised, light settings): 24 to 30 s each on 16 vCPUs (AMD EPYC).", "r²SCAN relaxation (4 atoms, 256 k-points, spin-polarised, 6 steps): 55 s on 4 vCPUs (AMD EPYC).", "r²SCAN relaxation, 6 runs (spin-polarised): from 29 s (16 atoms, 72 k-points, 2 steps) to 2.6 min (16 atoms, 512 k-points, 4 steps) on 16 vCPUs (AMD EPYC), summing to 6.9 min.", "r²SCAN single point with band energies (16 atoms, 512 k-points, bands at 108 k-points, spin-polarised): 3.0 min on 16 vCPUs (AMD EPYC).", "Together these used 3.2 vCPU-hours."]}}